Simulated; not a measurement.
{"formula": "CsNaHg2Br6", "space_group": "R-3", "property": "band gap", "method": {"name": "HSE06, without phonons or spin–orbit coupling, but for the values that name the coupling", "program": "dft", "known_error": "In our tests on 150 semiconductors to which it gave 1 to 4 eV, HSE06 missed the measured gap by 0.3 eV on average, and was up to about 1 eV too narrow in ionic ones."}, "notes": ["The change that spin–orbit coupling makes to the gap is from HSE06 made self-consistent with it.", "In our tests on 16 gaps under 4 eV, HSE06 with the coupling was 0.2 eV narrower than measured on average, and it can be 1 eV narrower in an ionic crystal.", "Coordinates of k are in the reciprocal axes of the conventional cell."], "caution": "The crystal's structure or ground state is in some doubt; see the notes after the results.", "structure": {"cell": {"a": 7.084, "c": 26.077}, "sites": [["Cs", "3a", 0, 0, 0], ["Na", "3b", 0, 0, 0.5], ["Hg", "6c", 0, 0, 0.1668], ["Br", "18f", 0.0015, 0.3442, 0.4384]], "relaxed_in": "r²SCAN+rVV10", "starting_structure": "a calculated one from the Alexandria database"}, "values": {"band_gap_eV": 3.27, "gap_type": "indirect, but nearly direct", "valence_top_at": "zone-boundary point k = (0, 0, 1.5)", "conduction_bottom_at": "Γ", "least_direct_gap_eV": 3.28, "least_direct_gap_at": "Γ", "band_gap_with_spin_orbit_eV": 3.13, "least_direct_gap_with_spin_orbit_eV": 3.15}, "ground_state": {"method": "r²SCAN+rVV10", "program": "dft", "energy_above_hull_meV_per_atom": 49, "band_gap_eV": 2.59, "band_gap_with_spin_orbit_eV": 2.48, "magnetic_order": "none"}, "notes_on_the_results": {"notes": ["The remaining notes are on the crystal's structure and ground state.", "The crystal's relaxation moved far from the starting structure."]}, "run_times": {"this_property": ["HSE06 single point with band energies, 2 runs (10 atoms): 12 s (16 k-points, bands at 1 k-point) and 24 s (25 k-points, bands at 5 k-points) on 16 vCPUs (Intel Xeon).", "HSE06+SOC single point with band energies (10 atoms, 16 k-points, bands at 1 k-point): 69 s on 16 vCPUs (Intel Xeon).", "Together these used 28 vCPU-minutes."]}}